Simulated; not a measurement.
{"formula": "CuMgMn3O8", "space_group": "Cm", "property": "band gap and magnetic moments under pressure", "method": {"name": "r²SCAN+U (U = 1.7 eV on Mn), from cells of slightly less and more volume with the shape and atoms relaxed, at 0 K", "program": "dft", "known_error": "In our tests of r²SCAN on nine mostly stiff crystals without moments, the gap's dE/d ln V was on average 1.0 eV from the measured one and its dE/dP 7 meV per GPa, though a soft crystal's error per GPa can be many times that, and those tests say nothing of a magnet's slopes."}, "notes": ["The remaining notes are on the crystal's structure and ground state.", "r²SCAN binds monovalent Cu in oxides too weakly against divalent Cu and the metal, by about 0.1 eV for each Cu atom in our test against measurement. So it makes Cu₂O unstable against CuO and Cu, though the real one is stable.", "r²SCAN+U can choose the wrong magnetic order, or give one to a crystal that really has none."], "caution": "Some of these results are doubtful; see the notes after them.", "values": {"gap_slope_with_pressure_meV_per_GPa": 3.2, "gap_slope_with_log_volume_eV": -0.42, "least_direct_gap_slope_with_log_volume_eV": -0.77, "log_moment_slope_with_log_volume": 0.51, "hydrostatic_bulk_modulus_GPa": 133}, "structure": {"cell": {"a": 10.619, "b": 5.732, "c": 5.728, "beta": 126.55}, "sites": [["Cu", "2a", 0, 0, 0], ["Mg", "2a", 0.3851, 0, 0.6404], ["Mn", "2a", 0.9979, 0, 0.4877], ["Mn", "4b", 0.2501, 0.2554, 0.9957], ["O", "2a", 0.2616, 0, 0.2228], ["O", "2a", 0.2299, 0, 0.743], ["O", "2a", 0.7749, 0, 0.2476], ["O", "2a", 0.7296, 0, 0.7686], ["O", "4b", 0.0224, 0.2249, 0.7657], ["O", "4b", 0.4691, 0.2778, 0.2208]], "relaxed_in": "r²SCAN+U (U = 1.7 eV on Mn)", "starting_structure": "a calculated one from the Materials Project"}, "ground_state": {"method": "r²SCAN+U", "program": "dft", "energy_above_hull_meV_per_atom": 68, "band_gap_eV": 0.62, "magnetic_order": "antiferromagnetic"}, "notes_on_the_results": {"notes": ["With 2% less and more volume (steps of 0.02 in ln V), and the shape and atoms relaxed, in the same magnetic order, the pressure changes by +2.78 and −2.55 GPa, which is a bulk modulus of 133 GPa. Each 1% of volume changes a by 0.38%, b by 0.31% and c by 0.35%, and the angles too.", "The r²SCAN+U gap changes by +9 meV when squeezed and by −8 meV when stretched, so dE/d ln V is −0.42 eV and dE/dP is 3.2 meV per GPa.", "The least direct gap changes by +15 meV when squeezed and by −15 meV when stretched, so its dE/d ln V is −0.77 eV and its dE/dP is 5.8 meV per GPa.", "The integral of the spin density's size, which is 0.83 μB per atom, changes by −0.99% when squeezed and by +1.04% when stretched, so d ln m/d ln V is 0.51.", "A slope of under 1 eV in the volume is within the method's error, so even its sign is unsure.", "The remaining notes are on the crystal's structure and ground state.", "In rougher runs, whose k-points may differ, another magnetic order lies only 1.9 meV per Cu or Mn atom above the one that is given, and has a gap in r²SCAN+U that is about 0.3 eV narrower.", "The crystal has moments on Cu, which has no U, and in our tests on such compounds the gap in r²SCAN+U was typically a third of HSE06's."]}, "run_times": {"this_property": ["r²SCAN+U relaxation in a fixed cell, 7 runs (26 atoms, 160 k-points, spin-polarised): from 50 s (2 steps) to 95 s (5 steps) on 16 vCPUs (AMD EPYC), summing to 8.2 min.", "r²SCAN+U single point with band energies, 3 runs (26 atoms, 160 k-points, bands at 50 k-points, spin-polarised): 42 to 56 s each on 16 vCPUs (AMD EPYC), summing to 2.4 min.", "Together these used 2.8 vCPU-hours."]}}